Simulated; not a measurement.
{"formula": "MnNiP", "space_group": "P-62m", "property": "vacancy", "of": {"defect": "P vacancy", "site": ["P", "1a", 0, 0, 0], "charge": 0}, "method": {"name": "r²SCAN supercell, relaxed in a fixed cell", "program": "dft", "known_error": "In 25 pure metals the vacancy's energy was 0.3 eV from the measured one on average and up to 1.1 eV off; no alloy or metallic compound was checked, and of magnetic compounds only two oxides, whose O vacancies were 0.3 and 0.9 eV too high."}, "notes": ["It is in an antiferromagnetic supercell of 108 atoms that repeats every 10.2 Å.", "In the compound the chemical potential of P is at most its element's, and wherever it is lower, the vacancy costs less by as much.", "An element's sites are numbered in the order in which the structure lists them.", "The remaining notes are on the crystal's structure and ground state.", "A non-collinear magnetic order, of which none was calculated, may be lower.", "r²SCAN can give a metal moments that are too large, or that the real one lacks, and can choose the wrong order.", "r²SCAN's large moments on Mn made several metals' volumes over 5% too large in our tests."], "structure": {"cell": {"a": 5.911, "c": 3.504}, "sites": [["Mn", "3f", 0.4011, 0, 0], ["Ni", "3g", 0.7453, 0, 0.5], ["P", "1a", 0, 0, 0], ["P", "2d", "1/3", "2/3", 0.5]], "relaxed_in": "r²SCAN", "starting_structure": "a calculated one from the Materials Project"}, "values": {"formation_energy_with_its_atom_put_in_its_element_eV": 1.88, "the_same_with_no_atom_moved_eV": 2.25, "element_as": "black P (space group Cmce; measured enthalpies usually start from red P or else from white P, which lies higher)", "change_of_net_moment_muB": 1.7}, "ground_state": {"method": "r²SCAN", "program": "dft", "energy_above_hull_meV_per_atom": 0, "magnetic_order": "antiferromagnetic"}, "notes_on_the_results": {"notes": ["Of the sites that DFT relaxed, the cheapest is P1.", "Relaxing moves the nearest atoms: 6 Ni by 0.05 Å outwards; 3 Mn by 0.25 Å inwards.", "A learned potential (PET-OMat) gave DFT its first guesses, and found no other low minimum by pushing the atoms around this vacancy. Also relaxed: P2, 0.89 eV higher (its largest move is Mn's 0.11 Å). That comparison is only on the relaxation's coarser k-points."]}, "run_times": {"this_property": ["The learned potential PET-OMat, relaxations of a supercell with a vacancy (107 atoms, 2 defect positions): 62 s on 16 vCPUs (AMD EPYC).", "r²SCAN relaxation in a fixed cell, 3 runs (18 k-points, spin-polarised): from 1.9 min (108 atoms, 4 steps) to 3.9 min (107 atoms, 5 steps) on 16 vCPUs (Intel Xeon), summing to 8.3 min.", "r²SCAN single point, 4 runs (spin-polarised): from 40 s (18 atoms, 864 k-points) to 8.5 min (107 atoms, 144 k-points) on 16 vCPUs (Intel Xeon), summing to 13 min.", "r²SCAN single point (18 atoms, 108 k-points, spin-polarised): 30 s on 4 vCPUs (Intel Xeon).", "Together these used 6.1 vCPU-hours.", "Its runs, timed or not, include those on the perfect crystal, but not any shared ones behind its element's energy."]}}